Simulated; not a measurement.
{"formula": "BaAl2O4", "space_group": "P6_322", "property": "relaxed structure and formation energy", "method": {"name": "r²SCAN", "program": "dft", "known_error": "On oxides and halides in our tests, it missed measured formation enthalpies by 0.07 eV per atom and volumes by 1% on average. Its competing phases and elements may have used one too. Put on one zero, their energies agreed within 0.13 meV per atom in nine of ten, but about one magnetic run in fifty ended in another state."}, "notes": ["A learned potential took the relaxation's first steps, and DFT finished it. No distortion of lower symmetry was looked for, except any that an order of spins or orbitals brings, so the crystal may be unstable against one.", "The hull is built from a list of measured and predicted phases of these elements, in the same method. Most of those were relaxed by a learned potential and then loosely by DFT, which in a few left the potential's cell as it was.", "A label such as O1 counts that element's sites, in the structure's order.", "The formation energy is relative to bcc Ba, fcc Al and O₂ molecules.", "The gap in r²SCAN is typically 20 to 30% too narrow, by our tests."], "structure": {"cell": {"a": 5.203, "c": 8.895}, "sites": [["Ba", "2b", 0, 0, 0.25], ["Al", "4f", "1/3", "2/3", 0.0541], ["O", "2c", "1/3", "2/3", 0.25], ["O", "6g", 0.6463, 0, 0]], "relaxed_in": "r²SCAN", "before_relaxation": {"source": "a calculated one from the Materials Project", "space_group": "P6_322", "cell": {"a": 5.21, "c": 8.919}, "sites": [["Ba", "2b", 0, 0, 0.25], ["Al", "4f", "1/3", "2/3", 0.0544], ["O", "2c", "1/3", "2/3", 0.25], ["O", "6g", 0.6446, 0, 0]]}}, "values": {"formation_energy_eV_per_atom": -3.323, "energy_above_hull_meV_per_atom": 0, "cohesive_energy_eV_per_atom": 6.26, "band_gap_eV": 4.54, "gap_is_direct": false, "least_direct_gap_eV": 4.7, "density_g_per_cm3": 4.07, "volume_Å3_per_atom": 14.9, "magnetic_order": "none", "dimensions_of_bonding": 3, "is_polar": false, "nearest_neighbours_Å": {"Al–O": 1.74, "Ba–O": 2.89}, "neighbours": {"Ba": "9 O (6 at 2.89 and 3 at 3.00 Å)", "Al": "4 O (1 at 1.74 and 3 at 1.75 Å) [AlO₄ tetrahedron, angles 106 to 113°]", "O1": "2 Al at 1.74 Å (180° apart) and 3 Ba at 3.00 Å", "O2": "2 Al at 1.75 Å (128° apart) and 2 Ba at 2.89 Å"}, "shortest_distances_of_other_pairs_Å": {"Al–Al": 3.15, "Ba–Al": 3.47}, "lowest_mixture_of_other_formulas": [{"formula": "Ba2Al6O11", "space_group": "Pnnm", "share_of_atoms": 0.543, "formation_energy_eV_per_atom": -3.328, "structure_is_by_analogy": true}, {"formula": "Ba3Al4O9", "space_group": "P-1", "share_of_atoms": 0.457, "formation_energy_eV_per_atom": -3.273, "structure_is_by_analogy": true}], "energy_above_that_mixture_meV_per_atom": -20}, "measured": ["The measured melting point is 2103 K (quoted by Kracek, U.S. Geological Survey Bulletin 1144-D, 1963).", "Measured on BaAl2O4 (P63): band gap 5.8 eV (approximate).", "Measured on BaAl2O4 (P63): density 3.99 g/cm³.", "Measured on BaAl2O4 (P63): formation enthalpy -2324 kJ/mol (298 K, Kubaschewski's thermochemical tables).", "Measured on BaAl2O4 (P63): formation enthalpy -557.88 kcal/mol (298 K).", "Measured on BaAl2O4 (P63): formation enthalpy -2326 kJ/mol.", "Measured on BaAl2O4 (P63): optical gap 6.5 eV (roughly, at 10 K, by ultraviolet excitation spectroscopy, on a powder).", "Measured: volume 14.88 Å³/atom (diffraction).", "Measured: volume 14.82 Å³/atom (diffraction)."], "notes_on_the_results": {"notes": ["Through its 9 O, Ba shares faces with 2 Ba, edges with 6 Al, and corners with 6 Ba and 6 Al. Through its 4 O, Al shares edges with 3 Ba, and corners with 3 Ba and 4 Al (Al–O–Al 128 to 180°).", "Another structure of this formula, a measured one (COD 2002225) in space group P6_3, lies 4 meV per atom below the crystal, which counts as a tie, and has nearly the same volume.", "The relaxed crystal is itself among the listed phases, one from the Materials Project, and the Materials Project or the COD lists a sample in its space group.", "No moments survive from a start with parallel spins.", "The band gap is indirect, from K to Γ. The least direct gap lies at a point near k = (0, 0, 0.07). Here k is in the reciprocal axes of the conventional cell."]}, "run_times": {"relaxation_and_ground_state": ["r²SCAN single point, 2 runs (14 atoms): 7 s (75 k-points, spin-polarised) and 16 s (245 k-points) on 4 vCPUs.", "r²SCAN relaxation (14 atoms, 75 k-points, 4 steps): 11 s on 4 vCPUs (Intel Xeon).", "r²SCAN single point with band energies, 3 runs (14 atoms, 75 k-points): from 8 s (bands at 6 k-points) to 16 s (bands at 49 k-points) on 4 vCPUs, summing to 36 s.", "Together these used 4.7 vCPU-minutes."]}}